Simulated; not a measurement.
{"formula": "Fe3Al", "space_group": "Pm-3n", "property": "magnetic ground state among collinear orders", "method": {"name": "r²SCAN", "program": "dft", "known_error": "On metals of V to Ni other than oxides and halides in our tests, it told rightly whether a magnet has a net moment or is an antiferromagnet in 82 of 96, made strong magnets' net moments 14% too large on average, and gave moments to 13 of 22 that have no magnetic order. Its competing phases and elements may have used any of our builds. Put on one zero, their energies agreed within 0.13 meV per atom in nine of ten, but about one magnetic run in fifty ended in another state."}, "notes": ["The moments are spins alone, and a site's is that within a sphere whose radius is about 0.4 of its atom's shortest bond.", "Moments that are too large can reverse the polarisation's sign, as they do in iron.", "r²SCAN puts the magnetic metals Cr, Fe and Co too low in energy beside many of their compounds, so one that has been made can seem unstable, most of all where that element is among its competing phases.", "In our tests r²SCAN made most magnetic metals' net moments too large, a few by over half. A weak moment can be several times too large, and even a large one may not be real."], "caution": "Some of these results are doubtful; see the notes after them.", "structure": {"cell": {"a": 4.616}, "sites": [["Fe", "6c", 0.25, 0, 0.5], ["Al", "2a", 0, 0, 0]], "relaxed_in": "r²SCAN", "starting_structure": "a calculated one from the Alexandria database"}, "values": {"magnetic_order": "ferromagnetic", "kind_of_order_is_decided_in_this_method": true, "net_moment_μB_per_formula_unit": 7.29, "magnetisation_T": 1.73, "site_moments_μB": {"Fe": 2.64, "Al": -0.19}, "spin_polarisation_at_fermi_level_percent": -29, "list_of_orders": [{"order": "parallel spins", "energy_meV_per_magnetic_atom": 0}, {"order": "spins opposed in 1/3 of the Fe–Fe pairs at 2.31 Å and 1/3 at 2.83 Å", "energy_meV_per_magnetic_atom": 183}, {"order": "spins opposed in none of the Fe–Fe pairs at 2.31 Å and 2/3 at 2.83 Å", "energy_meV_per_magnetic_atom": 229}, {"order": "spins opposed in half of the Fe–Fe pairs at 2.31 Å and half at 2.83 Å", "energy_meV_per_magnetic_atom": 261}, {"order": "spins opposed in all of the Fe–Fe pairs at 2.31 Å and half at 2.83 Å", "energy_meV_per_magnetic_atom": 450}]}, "measured": ["Measured on Fe3Al (D03, Fm-3m): ordered moment 2.14 μB (for Fe, the other Fe site, not Fe1).", "Measured on Fe3Al (phase not stated): ordered moment 1.46 μB (for Fe, Fe_A site, simple-cubic sublattice, neutron diffraction).", "Measured on Fe3Al (Fm-3m): saturation magnetisation 1.1 T (293 K).", "Measured on Fe3Al (phase not stated): saturation magnetisation 1.4 T (13 wt% Al).", "Measured on Fe3Al (Fm-3m): saturation moment per atom 1.3 μB."], "ground_state": {"method": "r²SCAN", "program": "dft", "energy_above_hull_meV_per_atom": 81}, "notes_on_the_results": {"notes": ["By their coarse meshes of k-points, the list's energies can be several meV off.", "The polarisation is averaged over about 0.1 eV, and is negative since it favours the minority spin.", "The crystal lies 81 meV per atom above another structure of this formula, one from our own calculations in space group R-3m.", "Another structure of this formula, one from the Materials Project in space group Fm-3m, lies 35 meV per atom below the crystal.", "This is the lowest state found from nine collinear starts. The list's distances and energies, per Fe, are from rougher runs with fewer k-points, on the structure relaxed from parallel spins. With the two compared states relaxed and with the full k-points, the best other state lies 162 meV per Fe higher. The list leaves out further states, from +268 up."]}}